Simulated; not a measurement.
{"formula": "Mo3Sb7", "space_group": "Im-3m", "property": "relaxed structure and ground state", "method": {"name": "PBE+U (U = 4.38 eV on Mo)", "program": "dft", "in_general": "The crystal is relaxed with density functional theory in a plane-wave PAW code, using PBE+U, with spin. That is PBE, a GGA functional, with Dudarev's U of 2.4 eV on V, 2.8 eV on Cr, 3.9 eV on Mn, 3.5 eV on Fe, 3.32 eV on Co, 6.2 eV on Ni, 4.38 eV on Mo and 6.2 eV on W. DFT starts from a learned potential's guess (PET-MAD or PET-OMat) where that lies near the starting structure, and from the starting structure too where the guess goes far. A few collinear magnetic orders are tried wherever a moment survives, and the relaxation keeps the starting symmetry unless such an order, or an order of the orbitals, lowers it. All this is at 0 K, for perfectly ordered crystals, without zero-point energy, spin–orbit coupling or long-range dispersion forces. Each U acts on the metal's d orbitals, made orthogonal to its neighbours' orbitals. The values are those that Wang et al. use (2021, Sci. Rep. 11, 15496), but we refitted V's, Cr's and Fe's to measured enthalpies, since theirs act on other orbitals and are too strong on these. With a U the d electrons can settle in several states. So where a magnetic ion's electrons have a choice of orbitals, or a magnet has little or no gap, the DFT code searches for the lowest state within the cell. Where its orbitals have less symmetry than the crystal, the atoms are free to follow.", "caveats": ["The U was chosen for oxides and halides, and favours moments. In our tests of r²SCAN+U the alloy FeAl, which has no magnetic order, got 2.7 μB on Fe."]}, "notes": ["The U was chosen for oxides and halides, and favours moments. In our tests of r²SCAN+U the alloy FeAl, which has no magnetic order, got 2.7 μB on Fe."], "caution": "Some of these results are doubtful; see the notes after them.", "values": {"volume_Å3_per_atom": 25.6, "density_g_per_cm3": 7.4, "band_gap_eV": 0.0, "magnetic_order": "antiferromagnetic", "net_spin_moment_μB_per_formula_unit": 0.0, "largest_atomic_spin_moment_μB": 2.68}, "structure": {"cell": {"a": 10.079}, "sites": [["Mo", "12e", 0.3397, 0, 0], ["Sb", "12d", 0.25, 0, 0.5], ["Sb", "16f", 0.1647, 0.1647, 0.1647]], "relaxed_in": "PBE+U (U = 4.38 eV on Mo)", "starting_structure": "a calculated one from the Alexandria database", "before_relaxation": {"space_group": "Im-3m", "cell": {"a": 9.648}, "sites": [["Mo", "12e", 0.3409, 0, 0], ["Sb", "12d", 0.25, 0, 0.5], ["Sb", "16f", 0.1603, 0.1603, 0.1603]]}}, "notes_on_the_results": {"notes": ["Relaxed Mo₃Sb₇: space group Im-3m, 20 atoms in the primitive cell, 25.60 Å³ per atom, 7.40 g/cm³", "Neighbours: Mo has 8 Sb (4 at 2.94 and 4 at 2.99 Å) and 1 Mo at 3.23 Å. Sb1 has 4 Mo at 2.99 Å. Sb2 has 3 Mo at 2.94 Å and 4 Sb (1 at 2.98 and 3 at 3.32 Å).", "Formation energy: not given, since in PBE+U it is measured from an energy of Mo fitted to oxides and halides, which may not hold here. In our tests in r²SCAN+U such fitted energies put FeS₂, MoS₂, VN, WC and NiAl 0.3 to 0.6 eV per atom above their measured enthalpies.", "Energy above competing phases: not given, for the same reason.", "Magnetism: antiferromagnetic, with no net moment. Spins are opposed in all of the Mo–Mo pairs at 3.23 Å. The spins form alternating (111) layers, 1.0 to 1.9 Å apart. The moments within atomic spheres, whose radii are about 0.4 of each atom's shortest bond and so grow with it, are Mo ±2.68; Sb2 ±0.16 and ±0.06 μB.", "This is the lowest state found from 14 collinear starts. On the structure relaxed from parallel spins, rougher runs with fewer k-points give the states these energies in meV per Mo, by the share of Mo–Mo pairs that are opposed: this order (all at 3.23 Å, none at 4.74 Å and all at 5.44 Å), 0; all at 3.23 Å, 2/3 at 4.74 Å and 1/3 at 5.44 Å, +22; all at 3.23 Å, 2/3 at 4.74 Å and 2/3 at 5.44 Å, +27; none at 3.23 Å, 2/3 at 4.74 Å and 1/3 at 5.44 Å, +35. Some spins of a parallel start turned over by themselves, so there is no relaxed parallel state to compare with. The list leaves out further states, from +41 up.", "This order strains the crystal by up to 1.0% and shifts atoms by up to 0.08 Å, which is averaged out in the structure above.", "Occupations of the d shells' natural orbitals, out of 1 for each spin, with U = 4.38 eV on Mo: Mo, majority 0.93, 0.87, 0.85, 0.80 × 2 and minority 0.29, 0.27, 0.16, 0.15, 0.13.", "These electrons may settle in several states, and this is the lowest that a search found in this cell.", "Band gap (PBE+U): none, so it is a metal. The density of states at the Fermi level, averaged over about 0.1 eV, is 0.57 per eV per atom."], "on_the_method": {"caveats": ["Formation energy: not given, since in PBE+U it is measured from an energy of Mo fitted to oxides and halides, which may not hold here. In our tests in r²SCAN+U such fitted energies put FeS₂, MoS₂, VN, WC and NiAl 0.3 to 0.6 eV per atom above their measured enthalpies."]}}, "run_times": {"this_calculation": ["The learned potential PET-MAD, first guess at the structure, which DFT may not use (20 atoms): 14 s on 4 vCPUs (AMD EPYC).", "PBE+U single point, 9 runs (20 atoms): from 11 s to 75 s (both of those: 3×3×3 k-mesh, spin-polarised) on 4 vCPUs (AMD EPYC), summing to 4.1 min.", "PBE+U single point, 12 runs (spin-polarised): from 14 s to 70 s (both of those: 20 atoms, 4×4×4 k-mesh, light settings) on 16 vCPUs, summing to 8.4 min.", "PBE+U search for the lowest filling of the orbitals, 3 runs (20 atoms, spin-polarised, light settings): from 14 s (4 k-points) to 9.4 min (2×2×2 k-mesh) on 4 vCPUs (AMD EPYC), summing to 10 min.", "PBE+U single point, 2 runs (20 atoms, 3×3×3 k-mesh, spin-polarised): 2.5 to 7.2 min each on 4 vCPUs (AMD EPYC).", "PBE+U single point, 2 runs (20 atoms, 3×3×3 k-mesh, spin-polarised): 2.4 to 4.4 min each on 16 vCPUs.", "PBE+U relaxation, 6 runs: from 22 s (20 atoms, 5×5×5 k-mesh, 5 steps) to 2.9 min (40 atoms, 54 k-points, spin-polarised, 8 steps) on 16 vCPUs, summing to 9.4 min.", "PBE+U single point with band energies (20 atoms, 6×6×6 k-mesh, bands at 65 k-points, spin-polarised): 98 s on 16 vCPUs (AMD EPYC).", "Together these used 8.6 vCPU-hours."]}}